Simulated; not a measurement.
{"formula": "Cs2MgCdBi2", "space_group": "P-4m2", "property": "refractive index and optical absorption", "method": {"name": "r²SCAN+rVV10 by independent particles, moved to HSE06's gap, without excitons, local fields, phonons or spin–orbit coupling", "program": "dft", "known_error": "In our test on PbTe, whose gap spin–orbit coupling nearly closes, this method falsely made it a solar cell of 28% efficiency."}, "notes": ["If p, d or f levels of Bi form a band edge, spin–orbit coupling mixes them, which can shrink the spread between polarisations.", "The remaining notes are on the crystal's structure and ground state.", "Without spin–orbit coupling, the gap in r²SCAN+rVV10 of a compound of Pb, Bi or Po can be far wider than the real one, as it is in PbTe and Bi₂Te₃.", "With spin–orbit coupling a gap in r²SCAN+rVV10 is usually too narrow, so it needn't be nearer the real one than the gap without."], "caution": "Some of these results are doubtful; see the notes after them.", "structure": {"cell": {"a": 4.995, "c": 9.039}, "sites": [["Cs", "2g", 0, 0.5, 0.352], ["Mg", "1a", 0, 0, 0], ["Cd", "1b", 0.5, 0.5, 0], ["Bi", "2g", 0, 0.5, 0.8115]], "relaxed_in": "r²SCAN+rVV10", "starting_structure": "a calculated one from the Open Quantum Materials Database"}, "values": {"refractive_index_at_long_wavelengths": 3.24, "electronic_permittivity": 10.5, "refractive_index_at_589_nm": 3.74, "refractive_index_at_589_nm_by_polarisation": {"across c": 3.82, "along c": 3.59}, "birefringence_at_long_wavelengths": 0.407, "birefringence_at_589_nm": 0.225, "abbe_number": null, "onset_of_direct_absorption_at_1_per_μm_eV": 0.56, "onset_above_band_gap_eV": 0.13, "onset_of_direct_absorption_at_10_per_μm_eV": 1.83, "direct_absorption_at_589_nm_per_μm": 19, "efficiency_of_an_ideal_solar_cell_0.5_μm_thick_by_direct_absorption_percent": 9.5}, "ground_state": {"method": "r²SCAN+rVV10", "program": "dft", "energy_above_hull_meV_per_atom": 0, "magnetic_order": "none"}, "notes_on_the_results": {"notes": ["Spin–orbit coupling takes much of HSE06's gap, so this spectrum, which lacks it, may be far from the real one.", "Every transition is moved up by 0.18 eV, which makes the least direct gap 0.53 eV, as in HSE06. The band gap in HSE06 is 0.43 eV, and without phonons nothing is absorbed between the two.", "The transition across r²SCAN+rVV10's least direct gap, at Γ, is allowed: its Kane energy 2|p|²/m is 1.83 eV, as a mean over polarisations (2.7 across c and 0.00 along c). That is summed over the 2 transitions within about 0.03 eV of the lowest.", "Some polarisation reaches 1 per μm at 0.55 eV, and at 1.41 eV all of them do, a spread of 0.87 eV. By axis, it is first reached at 0.55 eV across c and 1.41 eV along c. In between, the strongest absorption falls back to 1.3 per μm, at 1.02 eV.", "Up to 8 eV, the mean ε₂, smoothed by 0.1 eV, has peaks of 1.4 at 0.7 eV and 16 at 2.9 eV.", "Light of 589 nm lies above the direct gap, so the index there is the real part of a complex one, which we haven't tested and which can change fast with the wavelength. The mean index rises by 0.3391 from 656 to 486 nm, for an Abbe number of 8.1, which doesn't count, since the crystal absorbs at or near those wavelengths.", "Sunlight (AM1.5G) offers 66.8 mA/cm² above the band gap of 0.43 eV, of which a film 500 nm thick on a mirror, with no reflection at its front, absorbs 58.2 by direct transitions. With only the radiative loss of a perfect absorber with that gap, a film's efficiency would be 9.5%.", "Spin–orbit coupling, which is left out, leaves little or no band gap, and may move the onsets too. A solar cell's efficiency could be far from this one.", "The onsets share the error of HSE06's gap. In our tests on 27 semiconductors to which it gave under 1 eV, HSE06 missed the measured gap by 0.2 eV on average."]}, "run_times": {"this_property": ["HSE06 single point with band energies, 2 runs (6 atoms, 64 k-points): 16 s (bands at 2 k-points) and 21 s (bands at 3 k-points) on 16 vCPUs (AMD EPYC).", "r²SCAN+rVV10 single point with independent-particle optics (6 atoms, 150 k-points, 75-point k-mesh for the optics, 78 bands, k·p interpolation between the k-points): 30 s on 4 vCPUs (AMD EPYC).", "r²SCAN+rVV10 single point with independent-particle optics (6 atoms, 150 k-points, 1 k-point for the optics, 9 empty bands): 19 s on 4 vCPUs (AMD EPYC).", "Together these used 13 vCPU-minutes."]}}